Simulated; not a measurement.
{"formula": "BaSnSi2O6", "space_group": "Cmcm", "property": "Seebeck coefficient against doping and temperature", "of": {"carriers": "electrons"}, "method": {"name": "Boltzmann equation at a constant relaxation time, on HSE06's bands with spin–orbit coupling, as our own script fitted them to its levels and r²SCAN's", "program": "The DFT code and BoltzTraP2 26.3.1", "known_error": "In our only tests with gaps over 1 eV in r²SCAN, on three oxides and TiCoSb, whose gaps reach 2.2 eV, it fell short of all 14 measured coefficients, typically by a third."}, "notes": ["BoltzTraP2 interpolated the bands from 188 k-points that symmetry leaves distinct, and misses further points near the edges by about 1 meV.", "Each mass is that of one parabolic band with as many electrons and the same conductivity or Seebeck coefficient.", "The values without an axis are for grains of all orientations side by side.", "While one sign of carrier conducts, the coefficient depends on how the relaxation time changes with energy, and not on its length. The second set of values has scattering in proportion to the density of states, which in doped crystals missed measurements by more, nearly always falling short, and sometimes had the wrong sign.", "The highest power factor is sought among the dopings of 10¹⁷ to 10²¹ per cm³ that give the coefficient the carriers' own sign, and leave the Fermi level within 0.5 eV of the gap.", "Doping only moves the Fermi level in the static crystal's bands, which is crude at 10²¹ per cm³. Phonon drag and polarons are left out, and whether the crystal can be so doped or so heated isn't calculated.", "The remaining notes are on the crystal's structure and ground state.", "The gap in r²SCAN is typically 20 to 30% too narrow, by our tests."], "structure": {"cell": {"a": 5.435, "b": 15.449, "c": 7.205}, "sites": [["Ba", "4c", 0, 0.2851, 0.25], ["Sn", "4c", 0, 0.5792, 0.25], ["Si", "8f", 0, 0.104, 0.5268], ["O", "4a", 0, 0, 0], ["O", "4c", 0, 0.8727, 0.25], ["O", "16h", 0.2463, 0.147, 0.057]], "relaxed_in": "r²SCAN", "starting_structure": "a guess, made by putting other elements into another crystal's structure, and relaxing or resizing it with learned potentials"}, "values": {"net_doping_per_cm3": [1e+18, 1e+19, 1e+20, 1e+21], "seebeck_coefficient_microvolt_per_K": {"300 K": [-530, -334, -151, -44], "600 K": [-624, -426, -235, -84], "900 K": [-679, -481, -287, -116]}, "seebeck_coefficient_with_scattering_by_density_of_states_microvolt_per_K": {"300 K": [-473, -278, -101, -47], "600 K": [-569, -372, -184, -66], "900 K": [-629, -431, -240, -81]}, "seebeck_coefficient_by_axis_microvolt_per_K": {"a": {"300 K": [-541, -345, -166, -44], "600 K": [-640, -442, -249, -82], "900 K": [-689, -491, -295, -112]}, "b": {"300 K": [-521, -324, -139, -6], "600 K": [-593, -395, -199, -35], "900 K": [-634, -436, -240, -68]}, "c": {"300 K": [-521, -324, -137, -54], "600 K": [-612, -414, -224, -96], "900 K": [-678, -480, -287, -131]}}, "conductivity_over_relaxation_time_1e18_per_ohm_m_s": {"300 K": [0.034, 0.34, 3.2, 22], "600 K": [0.028, 0.28, 2.7, 22], "900 K": [0.025, 0.25, 2.5, 22]}, "conductivity_over_relaxation_time_by_axis_1e18_per_ohm_m_s": {"a": {"300 K": [0.047, 0.47, 4.6, 41], "600 K": [0.045, 0.44, 4.4, 40], "900 K": [0.042, 0.42, 4.2, 39]}, "b": {"300 K": [0.015, 0.14, 1.3, 4.7], "600 K": [0.01, 0.1, 0.95, 4.5], "900 K": [0.0078, 0.078, 0.73, 4.2]}, "c": {"300 K": [0.04, 0.39, 3.6, 20], "600 K": [0.03, 0.3, 2.8, 22], "900 K": [0.026, 0.26, 2.5, 22]}}, "fermi_level_above_the_conduction_band_bottom_eV": {"300 K": [-0.1, -0.04, 0.04, 0.22], "600 K": [-0.25, -0.13, 0.0, 0.21], "900 K": [-0.43, -0.25, -0.06, 0.2]}, "conductivity_mass_in_electron_masses": {"300 K": [0.83, 0.84, 0.89, 1.3], "600 K": [0.99, 1.0, 1.0, 1.3], "900 K": [1.1, 1.1, 1.1, 1.3]}, "seebeck_mass_in_electron_masses": {"300 K": [1.3, 1.3, 1.3, 1.5], "600 K": [1.4, 1.4, 1.4, 1.5], "900 K": [1.4, 1.4, 1.4, 1.4]}, "highest_power_factor_over_relaxation_time_1e10_W_per_m_K2_s": {"300 K": 7.2, "600 K": 18, "900 K": 30}, "doping_at_that_power_factor_per_cm3": {"300 K": 1e+20, "600 K": 4e+20, "900 K": 6e+20}, "seebeck_coefficient_at_that_power_factor_microvolt_per_K": {"300 K": -149, "600 K": -143, "900 K": -149}, "gap_of_these_bands_eV": 4.63}, "ground_state": {"method": "r²SCAN", "program": "dft", "energy_above_hull_meV_per_atom": 1, "magnetic_order": "none"}, "notes_on_the_results": {"notes": ["The bands are r²SCAN's, corrected by a fit to HSE06's own levels at 38 k-points. Near the edges the fit misses a point that is left out of it by about 2 meV, on average.", "The bands have a gap of 4.63 eV, against a gap of 4.06 eV in r²SCAN with spin–orbit coupling.", "Within 0.3 eV of their bottom, the conduction bands have minima at a point near k = (0, 1, 0.18) (2 valleys) and at the zone-boundary point k = (0, 1, 0) (one valley, 0.26 eV higher). Here k is in the reciprocal axes of the conventional cell. Valleys with a barrier of under 15 meV between them count as one."]}, "run_times": {"this_property": ["r²SCAN+SOC single point with band energies, 6 runs (20 atoms, 36 k-points): from 10 s (bands at 4 k-points) to 48 s (bands at 82 k-points) on 16 vCPUs (AMD EPYC), summing to 3.0 min.", "Gaussian-process model of a hybrid's correction to the bands, 3 runs: 1 to 2 s each on 4 vCPUs, summing to 4 s.", "HSE06+SOC single point with band energies, 4 runs (20 atoms, 3×3×3 k-mesh, light settings): from 71 s (bands at 9 k-points) to 77 s (bands at 6 k-points) on 32 vCPUs (AMD EPYC), summing to 5.0 min.", "BoltzTraP2, band interpolation and Boltzmann transport (20 atoms, 5 bands, 188 irreducible k-points): 3 s on 4 vCPUs (Intel Xeon).", "BoltzTraP2, band interpolation and search for valleys (20 atoms, 5 bands, 188 irreducible k-points): 2 s on 4 vCPUs (Intel Xeon).", "Together these used 3.4 vCPU-hours."]}}